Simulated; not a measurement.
{"formula": "Co7Ni2Ir", "space_group": "C2/m", "property": "relaxed structure and formation energy", "method": {"name": "r²SCAN", "program": "dft", "known_error": "On magnetic metals in our tests, it missed measured formation enthalpies by 0.08 eV per atom and volumes by 2% on average. Its competing phases and elements may have used any of our builds. Put on one zero, their energies agreed within 0.13 meV per atom in nine of ten, but about one magnetic run in fifty ended in another state."}, "notes": ["A learned potential took the relaxation's first steps, and DFT finished it. No distortion of lower symmetry was looked for, except any that an order of spins or orbitals brings, so the crystal may be unstable against one.", "The values with spin–orbit coupling rest on a further run, with no atom moved and the spins started along c. All the others leave it out.", "The hull is built from a list of measured and predicted phases of these elements, in the same method. Most of those were relaxed by a learned potential and then loosely by DFT, which in a few left the potential's cell as it was.", "In our tests the cohesive energies of 22 transition metals missed by 0.4 eV per atom on average, and a compound carries its elements' errors in proportion.", "The states at the Fermi level are averaged over about 0.1 eV.", "A label such as Co1 counts that element's sites, in the structure's order.", "The formation energy is relative to ferromagnetic fcc Co (lower in r²SCAN than its usual form), ferromagnetic fcc Ni and fcc Ir.", "Our list of phases has no other structure of this formula, so none was compared.", "r²SCAN puts the magnetic metals Cr, Fe and Co too low in energy beside many of their compounds, so one that has been made can seem unstable, most of all where that element is among its competing phases. In our tests, the formation energies of CoSb, Co₂P, Zr₂Co, HfCo₂, FeGe, FeSi and Cr₃Si lay about 0.1 to 0.2 eV per atom above measured ones, but those of Pt's alloys with Cr or Fe (CrPt₃, FePt, FePt₃ and Fe₃Pt) lay about as far below.", "r²SCAN can give a metal moments that are too large, or that the real one lacks, and can choose the wrong order."], "values": {"formation_energy_eV_per_atom": 0.041, "energy_above_hull_meV_per_atom": 58, "cohesive_energy_eV_per_atom": 4.91, "band_gap_eV": 0.0, "states_at_fermi_level_per_eV_per_atom": 0.98, "unenhanced_sommerfeld_coefficient_mJ_per_K2_per_mol_of_atoms": 2.3, "density_g_per_cm3": 10.71, "volume_Å3_per_atom": 11.2, "magnetic_order": "ferromagnetic", "kind_of_order_is_decided_in_this_method": true, "net_moment_μB_per_formula_unit": 15.23, "formation_energy_with_spin_orbit_eV_per_atom": 0.039, "band_gap_with_spin_orbit_eV": 0.0, "states_at_fermi_level_with_spin_orbit_per_eV_per_atom": 0.99, "dimensions_of_bonding": 3, "is_polar": false, "nearest_neighbours_Å": {"Co–Ni": 2.44, "Co–Co": 2.46, "Co–Ir": 2.55}, "neighbours": {"Co1": "10 Co (4 at 2.46, 4 at 2.47 and 2 at 2.56 Å) and 2 Ni at 2.57 Å [cuboctahedron]", "Co2": "9 Co at 2.46 to 2.56 Å, 2 Ni at 2.47 Å and 1 Ir at 2.57 Å [cuboctahedron]", "Co3": "2 Ni at 2.44 Å, 8 Co at 2.47 to 2.62 Å and 2 Ir at 2.57 Å [cuboctahedron]", "Co4": "3 Ni (2 at 2.45 and 1 at 2.49 Å), 7 Co at 2.46 to 2.62 Å and 2 Ir at 2.55 Å [cuboctahedron]", "Ni": "8 Co at 2.44 to 2.57 Å and 4 Ni (2 at 2.46 and 2 at 2.56 Å) [cuboctahedron]", "Ir": "10 Co (4 at 2.55 and 6 at 2.57 Å) and 2 Ir at 2.56 Å [cuboctahedron]"}, "lowest_mixture_of_other_formulas": [{"formula": "Co3Ni", "space_group": "P6_3/mmc", "share_of_atoms": 0.8, "formation_energy_eV_per_atom": -0.021, "structure_is_from": "the Materials Project"}, {"formula": "Co", "share_of_atoms": 0.1}, {"formula": "Ir", "share_of_atoms": 0.1}], "energy_above_that_mixture_meV_per_atom": 58}, "structure": {"cell": {"a": 13.172, "b": 2.559, "c": 6.884, "beta": 105.13}, "sites": [["Co", "2a", 0, 0, 0], ["Co", "4i", 0.2017, 0, 0.6002], ["Co", "4i", 0.3964, 0, 0.7084], ["Co", "4i", 0.398, 0, 0.189], ["Ni", "4i", 0.2024, 0, 0.1012], ["Ir", "2c", 0, 0, 0.5]], "relaxed_in": "r²SCAN", "before_relaxation": {"source": "a calculated one from the Alexandria database", "space_group": "C2/m", "cell": {"a": 13.136, "b": 2.544, "c": 7.072, "beta": 105.51}, "sites": [["Co", "2a", 0, 0, 0], ["Co", "4i", 0.2028, 0, 0.6004], ["Co", "4i", 0.3971, 0, 0.7063], ["Co", "4i", 0.3981, 0, 0.1915], ["Ni", "4i", 0.201, 0, 0.101], ["Ir", "2c", 0, 0, 0.5]]}}, "run_times": {"relaxation_and_ground_state": ["The learned potential PET-OMat, first guess at the structure, which DFT may not use (10 atoms): 14 s on 4 vCPUs (AMD EPYC).", "r²SCAN single point, 2 runs (10 atoms): 23 s (450 k-points, light settings) and 28 s (96 k-points, spin-polarised) on 4 vCPUs (Intel Xeon).", "r²SCAN single point, 48 runs (spin-polarised): from 12 s (10 atoms, 450 k-points, light settings) to 5.3 min (20 atoms, 240 k-points, light settings) on 16 vCPUs, summing to 28 min.", "r²SCAN relaxation, 3 runs (spin-polarised): from 28 s (10 atoms, 400 k-points, 6 steps) to 2.4 min (20 atoms, 200 k-points, 9 steps) on 16 vCPUs (AMD EPYC), summing to 3.5 min.", "r²SCAN single point with band energies, 2 runs (10 atoms, 784 k-points, bands at 257 k-points, spin-polarised): 29 to 37 s each on 16 vCPUs (AMD EPYC).", "r²SCAN single point with density of states (10 atoms, 225 k-points, 1,800-point k-mesh for the density of states, spin-polarised): 26 s on 16 vCPUs (AMD EPYC).", "r²SCAN+SOC single point with density of states (10 atoms, 225 k-points, 1,800-point k-mesh for the density of states): 91 s on 16 vCPUs (AMD EPYC).", "Together these used 9.3 vCPU-hours."]}}